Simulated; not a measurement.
{"material": "amorphous SiO₂/largely crystalline HfO₂ with an oxide layer of 50% B and 50% Ca", "family": "dipole layers between amorphous silica and largely crystalline hafnia", "design": {"dopant": "Ca", "codopant": "B", "share": 50}, "added_cations_1e14_per_cm2": {"B": 3.63, "Ca": 3.63}, "method": "Learned potentials made this structure. NEP89 quenched the two films, and PET-MAD relaxed them, and then, with every mass set to 25 u, melted the middle of the stack at 5000 K, held it at 3200 K for 4.5 ps, cooled it to 1400 K in 9 ps and then to 100 K, and relaxed it. r²SCAN at 500 eV (PAW, Γ point, dipole correction) then relaxed it for up to 12 steps, towards 0.12 eV/Å. Atoms tagged 0 stayed where the potentials put them, and those tagged 2 moved as one body. The undoped stacks' and crystalline oxides' values were calculated beforehand in the DFT code, with the same PAW files. A threshold shift is the vacuum step of a blank, which is the same stack with a layer of HfO₂, less this stack's.", "check_against_measurements": "This method missed its check: for six elements, differences between mean shifts were 0.32 V off, where 0.25 was allowed and predicting no change gives 0.44. That supports a large change's direction, and not its size. The other quantities are unchecked. No measured shift was compared for B. No measured shift was compared for Ca.", "limits": "There is no silicon channel, gate metal or fixed charge, and the layer was put at the interface by hand. The potentials have no explicit long-range electrostatics. PET-MAD's energies favour large dipoles more than r²SCAN's do, so it probably exaggerates differences between layers. The slab's free faces can set its gap. The melt's height is fixed by an assumed volume for each oxide, which the added thickness mostly repeats.", "note": "This is one small glass. Its step scatters from glass to glass by 0.6 to 1.2 V, depending on the layer, so only the mean of many is a prediction. A state's shares are as the DFT code divides it among the atoms, and another division would give other shares.", "zero_of_the_shifts": "The blank only adds HfO₂ to HfO₂, which should shift nothing, yet its vacuum step lies 0.26 ± 0.05 V from that of the stack with no layer, for an unknown cause. So the zero of these shifts is unsure by about that much, and those from the blank were mostly more negative than the measured ones.", "threshold_shift_of_all_cells_V": {"mean": -0.657, "standard_error": 0.076, "cells": 128, "mean_from_the_stack_with_no_layer": -0.392}, "r2SCAN": {"vacuum_step_hafnia_less_silica_eV": -0.912, "slab_gap_eV": 4.194, "highest_filled_state_shares": {"O": 0.95, "Si": 0.0, "Hf": 0.05, "Ca": 0.0, "B": 0.0}, "lowest_empty_state_shares": {"O": 0.46, "Si": 0.0, "Hf": 0.53, "Ca": 0.01, "B": 0.0}, "threshold_shift_V": -0.763, "largest_force_left_eV_per_angstrom": 0.082, "dopants": {"B": {"effective_coordination_number": 2.99, "oxygen_bond_angstrom": 1.387, "share_of_its_oxygens_on_Si": 0.27, "share_of_its_oxygens_on_Hf": 0.64}, "Ca": {"effective_coordination_number": 4.78, "oxygen_bond_angstrom": 2.342, "share_of_its_oxygens_on_Si": 0.39, "share_of_its_oxygens_on_Hf": 0.83}}, "Si_O_Si_bridges": 42, "oxygens_on_one_Si": 13, "O_O_bonds": 0}, "structure_from_the_learned_potentials": {"cell_angstrom": [10.5, 10.5, 29.0], "elements": "O O O Si O O O Si Si Si O O O O Si O O O O O O O O O O Si Si O O O Si Si O Si O O Si O O O Si Si Si O Si O O Si O O O O O O O O Si O Si O O Si Si O Si O Si Si O Si O O O Hf O O Hf O O Hf O O O Hf O O Hf Hf Hf O O Hf Hf O O O Hf Hf O O O O O O O Hf O Hf Hf Hf O O O O O O O Hf O O Hf O O Hf O Hf O O O Hf Hf O Hf O O O O O O O O Hf Hf O O O O Ca O Ca B Ca O O B B O Ca O B O O", "tags": "100111011010110110000010100110101110001000001010011100100010110000110111221221111112122221112211212222122111121212221111221121111111212112222121111111111111111111", "positions_angstrom": [[7.983, 0.024, 12.347], [8.244, 7.063, 5.282], [1.873, 1.411, 7.101], [3.758, 2.826, 12.398], [0.696, 3.686, 12.823], [2.32, 6.646, 10.356], [1.326, 9.439, 7.37], [6.4, 5.318, 10.648], [9.928, 2.668, 9.722], [7.905, 9.722, 8.577], [5.05, 1.928, 12.911], [9.821, 8.393, 6.56], [8.975, 8.31, 11.522], [2.509, 1.802, 12.448], [4.308, 3.884, 6.49], [0.88, 8.344, 11.774], [5.901, 3.847, 10.089], [9.495, 9.501, 8.907], [7.973, 9.884, 5.366], [5.726, 4.216, 5.767], [7.394, 2.097, 5.634], [3.8, 10.243, 7.595], [10.494, 1.051, 12.428], [7.485, 3.846, 7.683], [7.416, 5.86, 9.485], [7.238, 3.66, 6.07], [0.405, 1.994, 6.85], [0.837, 2.577, 10.48], [7.147, 5.293, 12.1], [1.698, 5.361, 7.837], [4.996, 7.51, 11.976], [2.68, 9.256, 8.218], [3.646, 3.532, 10.924], [2.264, 8.201, 10.961], [8.81, 1.841, 10.573], [7.784, 0.582, 7.696], [1.443, 4.853, 6.306], [3.001, 4.612, 5.796], [5.455, 2.222, 19.566], [8.394, 4.509, 5.292], [8.338, 4.94, 8.541], [3.43, 1.327, 7.491], [1.965, 6.646, 8.776], [0.536, 7.417, 8.833], [7.605, 9.212, 11.483], [4.382, 4.26, 8.094], [9.357, 4.205, 9.612], [0.031, 8.687, 7.963], [7.431, 8.528, 7.539], [2.347, 9.396, 9.827], [3.618, 8.339, 11.83], [6.31, 8.477, 12.087], [0.649, 3.451, 6.214], [0.347, 5.81, 5.503], [7.156, 9.652, 9.98], [4.195, 2.248, 6.403], [9.213, 5.822, 5.818], [9.158, 5.789, 7.445], [5.255, 2.722, 14.369], [9.852, 1.128, 5.97], [4.947, 6.719, 13.377], [1.018, 2.317, 12.108], [8.248, 0.815, 6.142], [3.086, 7.684, 8.157], [8.273, 8.459, 6.123], [10.147, 2.132, 8.246], [10.404, 4.661, 16.116], [4.431, 3.359, 9.494], [3.798, 1.894, 8.963], [8.912, 1.328, 12.132], [9.037, 9.026, 15.519], [5.214, 6.435, 10.763], [9.154, 1.089, 21.442], [5.23, 9.925, 22.143], [1.913, 6.446, 20.094], [3.957, 2.783, 23.341], [5.43, 6.246, 21.83], [4.53, 2.737, 15.859], [9.597, 7.99, 20.967], [8.731, 4.178, 19.196], [7.457, 9.45, 20.439], [7.376, 3.239, 16.816], [9.27, 4.385, 14.986], [2.85, 7.808, 23.087], [4.837, 9.735, 19.8], [1.062, 4.459, 21.648], [5.324, 2.713, 21.8], [7.784, 1.046, 22.979], [0.392, 6.455, 21.63], [9.428, 1.436, 16.32], [6.876, 4.576, 18.798], [6.52, 0.349, 19.306], [2.61, 4.462, 22.95], [3.411, 9.763, 23.536], [8.955, 3.899, 21.182], [7.27, 6.876, 20.765], [10.492, 2.657, 21.907], [3.081, 4.78, 19.339], [6.029, 8.194, 22.632], [6.878, 6.033, 23.328], [3.816, 4.366, 21.305], [6.344, 4.431, 21.424], [0.24, 6.191, 16.4], [8.744, 9.567, 22.941], [1.156, 8.404, 22.178], [8.208, 2.565, 15.213], [6.422, 1.363, 15.045], [3.782, 8.051, 19.382], [5.704, 2.936, 17.72], [8.005, 7.668, 22.502], [4.459, 4.453, 17.844], [9.153, 2.716, 23.46], [7.893, 7.23, 14.468], [1.479, 2.792, 23.513], [1.58, 6.217, 23.392], [1.134, 0.8, 21.972], [2.18, 8.559, 18.363], [8.29, 8.012, 19.277], [5.661, 0.848, 17.335], [4.71, 6.215, 19.712], [10.241, 9.896, 21.379], [3.884, 7.836, 21.429], [10.002, 8.352, 18.14], [0.833, 2.401, 17.63], [6.168, 0.103, 23.718], [5.796, 6.098, 17.908], [2.305, 3.053, 18.707], [8.13, 1.799, 19.21], [4.931, 7.977, 17.752], [0.878, 6.889, 18.25], [9.679, 10.085, 17.142], [7.535, 7.008, 17.756], [7.916, 4.359, 22.826], [7.77, 9.755, 17.91], [6.447, 0.984, 21.414], [9.846, 5.915, 19.452], [5.629, 5.991, 15.895], [6.678, 2.798, 23.309], [9.308, 6.092, 22.838], [3.834, 0.986, 21.465], [4.035, 6.074, 23.35], [6.488, 5.793, 14.113], [2.709, 1.182, 23.111], [1.164, 0.488, 17.193], [4.991, 9.993, 15.557], [10.336, 2.422, 19.633], [9.88, 3.96, 17.54], [3.32, 10.148, 17.131], [8.46, 2.486, 13.14], [3.277, 4.712, 15.776], [5.678, 0.566, 15.932], [9.327, 4.626, 12.647], [6.514, 3.784, 14.348], [2.508, 5.864, 17.713], [9.35, 1.366, 19.686], [8.995, 8.065, 14.547], [1.214, 3.65, 16.005], [6.662, 8.495, 16.172], [9.919, 0.085, 19.415], [10.125, 8.246, 12.292], [3.962, 3.852, 13.677], [10.026, 7.964, 13.63]]}, "structure_after_r2SCAN": {"cell_angstrom": [10.5, 10.5, 29.0], "elements": "O O O Si O O O Si Si Si O O O O Si O O O O O O O O O O Si Si O O O Si Si O Si O O Si O O O Si Si Si O Si O O Si O O O O O O O O Si O Si O O Si Si O Si O Si Si O Si O O O Hf O O Hf O O Hf O O O Hf O O Hf Hf Hf O O Hf Hf O O O Hf Hf O O O O O O O Hf O Hf Hf Hf O O O O O O O Hf O O Hf O O Hf O Hf O O O Hf Hf O Hf O O O O O O O O Hf Hf O O O O Ca O Ca B Ca O O B B O Ca O B O O", "tags": "100111011010110110000010100110101110001000001010011100100010110000110111221221111112122221112211212222122111121212221111221121111111212112222121111111111111111111", "positions_angstrom": [[7.892, 0.023, 12.344], [8.244, 7.063, 5.282], [1.873, 1.411, 7.101], [3.63, 2.83, 12.329], [0.58, 3.689, 12.836], [2.282, 6.649, 10.364], [1.326, 9.439, 7.37], [6.344, 5.334, 10.623], [9.876, 2.647, 9.72], [7.905, 9.722, 8.577], [4.918, 1.934, 12.826], [9.821, 8.393, 6.56], [8.923, 8.332, 11.491], [2.393, 1.798, 12.44], [4.308, 3.884, 6.49], [0.824, 8.337, 11.79], [5.848, 3.848, 10.111], [9.495, 9.501, 8.907], [7.973, 9.884, 5.366], [5.726, 4.216, 5.767], [7.394, 2.097, 5.634], [3.8, 10.243, 7.595], [10.377, 1.057, 12.45], [7.485, 3.846, 7.683], [7.39, 5.85, 9.472], [7.238, 3.66, 6.07], [0.405, 1.994, 6.85], [0.763, 2.561, 10.505], [7.054, 5.313, 12.084], [1.698, 5.361, 7.837], [4.937, 7.517, 11.928], [2.68, 9.256, 8.218], [3.535, 3.551, 10.865], [2.204, 8.208, 10.962], [8.745, 1.81, 10.543], [7.784, 0.582, 7.696], [1.443, 4.853, 6.306], [3.001, 4.612, 5.796], [5.092, 2.226, 19.449], [8.394, 4.509, 5.292], [8.338, 4.94, 8.541], [3.43, 1.327, 7.491], [1.965, 6.646, 8.776], [0.536, 7.417, 8.833], [7.545, 9.218, 11.464], [4.382, 4.26, 8.094], [9.331, 4.193, 9.615], [0.031, 8.687, 7.963], [7.431, 8.528, 7.539], [2.308, 9.395, 9.82], [3.564, 8.36, 11.816], [6.246, 8.482, 12.045], [0.649, 3.451, 6.214], [0.347, 5.81, 5.503], [7.124, 9.665, 9.959], [4.195, 2.248, 6.403], [9.213, 5.822, 5.818], [9.158, 5.789, 7.445], [5.073, 2.712, 14.298], [9.852, 1.128, 5.97], [4.872, 6.719, 13.316], [0.901, 2.315, 12.132], [8.248, 0.815, 6.142], [3.086, 7.684, 8.157], [8.273, 8.459, 6.123], [10.147, 2.132, 8.246], [10.142, 4.689, 16.034], [4.395, 3.364, 9.49], [3.798, 1.894, 8.963], [8.803, 1.336, 12.119], [8.898, 9.022, 15.414], [5.162, 6.46, 10.698], [8.753, 1.11, 21.325], [4.829, 9.946, 22.025], [1.519, 6.437, 19.959], [3.555, 2.804, 23.223], [5.028, 6.267, 21.713], [4.297, 2.72, 15.756], [9.216, 8.001, 20.873], [8.369, 4.173, 19.05], [7.222, 9.495, 20.318], [7.161, 3.257, 16.798], [8.99, 4.406, 14.915], [2.449, 7.829, 22.969], [4.569, 9.703, 19.758], [0.661, 4.48, 21.53], [4.922, 2.734, 21.683], [7.382, 1.067, 22.861], [-0.009, 6.476, 21.513], [9.173, 1.474, 16.328], [6.504, 4.6, 18.715], [6.202, 0.349, 19.201], [2.208, 4.483, 22.832], [3.01, 9.784, 23.418], [8.548, 3.924, 21.051], [6.86, 6.915, 20.64], [10.09, 2.678, 21.79], [2.732, 4.781, 19.212], [5.628, 8.215, 22.514], [6.477, 6.054, 23.21], [3.415, 4.387, 21.187], [5.943, 4.452, 21.306], [-0.085, 6.244, 16.245], [8.343, 9.588, 22.823], [0.754, 8.424, 22.06], [7.974, 2.574, 15.181], [6.217, 1.374, 14.983], [3.446, 8.101, 19.26], [5.422, 2.956, 17.644], [7.604, 7.688, 22.384], [4.133, 4.448, 17.732], [8.751, 2.737, 23.342], [7.756, 7.184, 14.453], [1.078, 2.813, 23.395], [1.179, 6.238, 23.274], [0.733, 0.821, 21.854], [1.856, 8.518, 18.174], [7.961, 7.99, 19.169], [5.408, 0.851, 17.236], [4.326, 6.26, 19.578], [9.84, 9.917, 21.261], [3.482, 7.857, 21.311], [9.696, 8.362, 18.085], [0.535, 2.379, 17.525], [5.766, 0.124, 23.6], [5.444, 6.119, 17.806], [1.972, 3.049, 18.625], [7.77, 1.813, 19.105], [4.567, 8.008, 17.6], [0.538, 6.871, 18.134], [9.408, 10.083, 17.083], [7.184, 7.011, 17.638], [7.515, 4.38, 22.708], [7.467, 9.744, 17.778], [6.046, 1.005, 21.296], [9.419, 5.957, 19.332], [5.354, 5.956, 15.801], [6.276, 2.819, 23.191], [8.907, 6.113, 22.72], [3.432, 1.007, 21.347], [3.634, 6.095, 23.232], [6.358, 5.754, 14.103], [2.308, 1.203, 22.993], [0.901, 0.466, 17.067], [4.796, 9.999, 15.416], [9.974, 2.456, 19.519], [9.647, 4.028, 17.468], [2.929, 9.92, 16.721], [8.326, 2.503, 13.097], [3.011, 4.671, 15.663], [5.445, 0.572, 15.856], [9.224, 4.656, 12.621], [6.336, 3.762, 14.297], [2.132, 5.802, 17.567], [9.0, 1.397, 19.562], [8.868, 7.999, 14.512], [0.926, 3.65, 15.904], [6.427, 8.49, 16.061], [9.6, 0.135, 19.288], [10.053, 8.211, 12.28], [3.818, 3.867, 13.589], [9.909, 7.844, 13.595]]}, "run_times": ["melt and quench of 2 cells with the learned potential PET-MAD, 64 runs (162 atoms): 2,116 to 6,489 s each on 4 vCPUs (AMD EPYC, Intel Xeon).", "r²SCAN relaxation, 128 runs (162 atoms): 113 to 1,052 s each on 16 vCPUs (AMD EPYC, Intel Xeon).", "HSE06 single point, 4 runs (162 atoms): 430 to 796 s each on 16 vCPUs (AMD EPYC, Intel Xeon)."]}